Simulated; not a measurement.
{"formula": "Ag2NiMn2S6", "space_group": "C2/m", "property": "band gap", "method": {"name": "HSE06, without phonons or spin–orbit coupling", "program": "dft", "known_error": "In our tests on 44 magnetic insulators of 3d metals, HSE06 missed the measured gap, mostly an edge of absorption, by 0.7 eV on average, and was usually too wide."}, "notes": ["Whether the gap is direct is judged in the zone of the magnetic cell, which is twice as large as the crystal's primitive cell and folds its bands.", "HSE06 can open a false gap in a magnetic chalcogenide, pnictide or intermetallic compound of V, Cr, Fe, Co or Ni that is really a metal, or make a real gap far too wide: in one of our tests three times the measured one.", "The remaining notes are on the crystal's structure and ground state.", "r²SCAN's large moments can open a gap in a chalcogenide or pnictide of Fe, Co or Ni that is really a metal, as FeSe is, though a real gap may also be over twice as wide.", "r²SCAN can choose the wrong magnetic order, or give one to a crystal that really has none."], "values": {"band_gap_eV": 1.06, "gap_type": "indirect", "least_direct_gap_eV": 1.16}, "structure": {"cell": {"a": 5.944, "b": 10.318, "c": 7.757, "beta": 113.48}, "sites": [["Ag", "4g", 0, 0.183, 0], ["Ni", "2c", 0, 0, 0.5], ["Mn", "4h", 0, 0.3411, 0.5], ["S", "4i", 0.4374, 0, 0.6836], ["S", "8j", 0.0755, 0.1695, 0.3232]], "relaxed_in": "r²SCAN", "starting_structure": "a calculated one from the Alexandria database"}, "ground_state": {"method": "r²SCAN", "program": "dft", "energy_above_hull_meV_per_atom": 39, "band_gap_eV": 0.69, "magnetic_order": "antiferromagnetic"}, "run_times": {"this_property": ["HSE06 single point with band energies, 2 runs (22 atoms, 16 k-points, bands at 7 k-points, spin-polarised): 97 s to 1.8 min each on 16 vCPUs (AMD EPYC).", "PBEsol+U single point, 6 runs (22 atoms, 9 k-points, spin-polarised): 11 to 28 s each on 4 vCPUs (AMD EPYC), summing to 1.9 min.", "PBEsol+U search for the lowest filling of the orbitals (22 atoms, 9 k-points, spin-polarised, light settings): 10 s on 4 vCPUs (AMD EPYC).", "Together these used 62 vCPU-minutes."]}}